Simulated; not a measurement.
{"formula": "Sr(OH)Cl·2H2O", "space_group": "P4/nmm", "property": "spin–orbit splittings at the band edges", "method": {"name": "r²SCAN with spin–orbit coupling", "program": "dft", "known_error": "In our tests on 11 semiconductors with no atom heavier than tellurium, r²SCAN's split-off energies were typically 5% under the measured ones (in Carrier and Wei, arXiv:cond-mat/0403409), while its gaps are usually too narrow, and its spin splittings have had only one test against measurement (Sakano et al., arXiv:1205.3005)."}, "notes": ["The bands, and so the gap, were made self-consistent with spin–orbit coupling, with no atom moved.", "The crystal has an inversion, which with time reversal keeps every level twofold, so no band's spins are split.", "The remaining notes are on the crystal's structure and ground state.", "The gap in r²SCAN+rVV10 is typically 20 to 30% too narrow, by our tests."], "values": {"r²SCAN_gap_without_the_coupling_eV": 5.81, "r²SCAN_gap_with_the_coupling_eV": 5.8, "valence_top_at": "Γ", "conduction_bottom_at": "Γ", "valence_spin_splitting_meV": 0, "valence_spin_splitting_coefficient_α_eV_Å": 0, "conduction_spin_splitting_meV": 0, "conduction_spin_splitting_coefficient_α_eV_Å": 0}, "structure": {"origin_choice": 2, "cell": {"a": 4.338, "c": 11.004}, "sites": [["Sr", "2c", 0.25, 0.25, 0.1787], ["O", "2c", 0.25, 0.25, 0.5642], ["O", "4f", 0.75, 0.25, 0.3118], ["H", "2c", 0.25, 0.25, 0.4769], ["H", "8i", 0.25, 0.5663, 0.6321], ["Cl", "2c", 0.25, 0.25, 0.9083]], "relaxed_in": "r²SCAN+rVV10", "starting_structure": "a calculated one from the Open Quantum Materials Database"}, "ground_state": {"method": "r²SCAN+rVV10", "program": "dft", "energy_above_hull_meV_per_atom": 2, "magnetic_order": "none"}, "notes_on_the_results": {"notes": ["Without the coupling, neither edge is a threefold level that lies clear of the other bands, so no split-off energy is given."]}, "run_times": {"this_property": ["r²SCAN single point, 2 runs (20 atoms): 6 s (50 k-points) and 9 s (196 k-points) on 4 vCPUs (Intel Xeon).", "r²SCAN single point with band energies, 2 runs (20 atoms, 50 k-points): 9 s (bands at 40 k-points) and 10 s (bands at 3 k-points) on 4 vCPUs (Intel Xeon).", "r²SCAN+SOC single point with band energies (20 atoms, 50 k-points, with a search for the band edges over many further k-points): 13 s on 16 vCPUs (Intel Xeon).", "Together these used 5.7 vCPU-minutes."]}}